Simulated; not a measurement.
{"formula": "LaRu4Sb12", "space_group": "Im-3", "property": "Mössbauer parameters", "of": {"nucleus": "99Ru"}, "method": {"name": "r²SCAN", "program": "dft", "known_error": "In our tests its isomer shifts missed 11 measured ones by 0.06 mm/s on average, of a range of 1.9."}, "notes": ["The parameters are for atoms at rest. Velocities are for the γ ray of 89.4 keV. The coupling is eQVzz, for the excited level's tabulated quadrupole moment Q of +231 mb (Stone, IAEA, INDC(NDS)-0833, 2021).", "The isomer shift is against Ru metal, from the density at the nucleus by a straight line that is fitted to the measured shifts of 11 sites. Four of those are complex ions, which we calculated in salts of our own choice. We haven't compared this nucleus's calculated couplings with measured ones.", "Spin–orbit coupling is left out, which can move the gradients at and beside Sb. In our tests it moved some heavy elements' by next to nothing, and Bi's in Bi₂Se₃ by over half."], "structure": {"cell": {"a": 9.337}, "sites": [["La", "2a", 0, 0, 0], ["Ru", "8c", 0.25, 0.25, 0.25], ["Sb", "24g", 0, 0.1582, 0.3413]], "relaxed_in": "r²SCAN", "starting_structure": "a calculated one from the Materials Project"}, "values": {"sites": {"Ru": {"isomer_shift_mm_per_s": -0.51, "quadrupole_coupling_mm_per_s": 0.4, "Vzz_1e21_V_per_m2": 5.22, "asymmetry": 0, "Vzz_axis": "along ⟨111⟩"}}}, "ground_state": {"method": "r²SCAN", "program": "dft", "energy_above_hull_meV_per_atom": 0, "magnetic_order": "none"}, "notes_on_the_results": {"notes": ["By Löwdin's projections, Ru's d orbitals hold 7.64 electrons, and dxy + dx²−y² − (dxz + dyz)/2 − dz² is +0.02, with z along the axis of Vzz. These counts move charge from anions to cations, so they compare only between sites with like neighbours, and to about 0.03 electron. A positive imbalance makes Vzz more positive, but uneven p orbitals, which aren't counted, often outweigh it.", "The remaining notes are on the crystal's structure and ground state.", "The ground state's Fermi level lies about 0.7 eV below a gap of about 0.4 eV, with 1 hole between them for every 17 atoms."]}, "run_times": {"this_property": ["r²SCAN single point with electric field gradients (17 atoms, 8×8×8 k-mesh): 12 s on 16 vCPUs (AMD EPYC).", "r²SCAN single point with electric field gradients (17 atoms, 6×6×6 k-mesh): 23 s on 4 vCPUs (AMD EPYC).", "r²SCAN single point (17 atoms, 6×6×6 k-mesh): 42 s on 4 vCPUs (AMD EPYC).", "Together these used 7.5 vCPU-minutes."]}}